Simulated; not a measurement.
{"formula": "SrScSi", "space_group": "P4/nmm", "property": "relaxed structure and formation energy", "method": {"name": "r²SCAN", "program": "dft", "known_error": "On alloys and other crystals with few anions or none in our tests, it missed measured formation enthalpies by 0.05 eV per atom and volumes by 1.5% on average. Its competing phases and elements may have used any of our builds. Put on one zero, their energies agreed within 0.13 meV per atom in nine of ten, but about one magnetic run in fifty ended in another state."}, "notes": ["A learned potential took the relaxation's first steps, and DFT finished it. No distortion of lower symmetry was looked for, except any that an order of spins or orbitals brings, so the crystal may be unstable against one.", "The hull is built from a list of measured and predicted phases of these elements, in the same method. Most of those were relaxed by a learned potential and then loosely by DFT, which in a few left the potential's cell as it was.", "In our tests the cohesive energies of 22 transition metals missed by 0.4 eV per atom on average, and a compound carries its elements' errors in proportion.", "Our list of phases has no other structure of this formula, so none was compared.", "r²SCAN can give a metal moments that are too large, or that the real one lacks, and can choose the wrong order."], "caution": "Some of these results are doubtful; see the notes after them.", "structure": {"origin_choice": 2, "cell": {"a": 4.53, "c": 7.961}, "sites": [["Sr", "2c", 0.25, 0.25, 0.3503], ["Sc", "2a", 0.75, 0.25, 0], ["Si", "2c", 0.25, 0.25, 0.7848]], "relaxed_in": "r²SCAN", "before_relaxation": {"source": "a calculated one from the Alexandria database", "space_group": "P4/nmm", "origin_choice": 2, "cell": {"a": 4.604, "c": 7.696}, "sites": [["Sr", "2c", 0.25, 0.25, 0.3509], ["Sc", "2a", 0.75, 0.25, 0], ["Si", "2c", 0.25, 0.25, 0.7906]]}}, "values": {"formation_energy_eV_per_atom": -0.57, "energy_above_hull_meV_per_atom": 47, "cohesive_energy_eV_per_atom": 4.07, "band_gap_eV": 0.0, "states_at_fermi_level_per_eV_per_atom": 0.12, "unenhanced_sommerfeld_coefficient_mJ_per_K2_per_mol_of_atoms": 0.28, "density_g_per_cm3": 3.27, "volume_Å3_per_atom": 27.23, "magnetic_order": "antiferromagnetic", "kind_of_order_is_decided_in_this_method": false, "net_moment_μB_per_formula_unit": 0.0, "dimensions_of_bonding": 3, "is_polar": false, "nearest_neighbours_Å": {"Sc–Si": 2.84, "Sr–Si": 3.38}, "neighbours": {"Sr": "5 Si (4 at 3.38 and 1 at 3.46 Å), 4 Sc at 3.59 Å and 4 Sr at 3.99 Å", "Sc": "4 Si at 2.84 Å, 4 Sc at 3.20 Å and 4 Sr at 3.59 Å", "Si": "4 Sc at 2.84 Å and 5 Sr (4 at 3.38 and 1 at 3.46 Å)"}, "lowest_mixture_of_other_formulas": [{"formula": "Sc5Si3", "space_group": "P6_3/mcm", "share_of_atoms": 0.533, "formation_energy_eV_per_atom": -0.81, "structure_is_from": "the Materials Project"}, {"formula": "Sr2Si", "space_group": "Pnma", "share_of_atoms": 0.4, "formation_energy_eV_per_atom": -0.463, "structure_is_from": "the Materials Project"}, {"formula": "Sr", "share_of_atoms": 0.067}], "energy_above_that_mixture_meV_per_atom": 47}, "notes_on_the_results": {"notes": ["The states at the Fermi level are averaged over about 0.1 eV. Its bands overlap so little that this average may be what gives it most of them, so they and the Sommerfeld coefficient are only rough.", "The formation energy is relative to fcc Sr (ferromagnetic in r²SCAN, unlike the real metal; the moments lower that metal by about 8 meV per Sr atom), hcp Sc (ferromagnetic in r²SCAN, unlike the real metal; the moments lower that metal by about 40 meV per Sc atom) and diamond Si.", "The magnetic order is undecided, since the lowest states are too close to rank with confidence.", "It has no gap, as the valence and conduction bands overlap, by at least 0.17 eV."]}, "run_times": {"relaxation_and_ground_state": ["The learned potential PET-MAD, first guess at the structure, which DFT may not use (6 atoms): 10 s on 4 vCPUs (AMD EPYC).", "r²SCAN single point, 8 runs: from 8 s (6 atoms, 294 k-points, light settings) to 29 s (12 atoms, 144 k-points, spin-polarised, light settings) on 4 vCPUs (Intel Xeon), summing to 2.6 min.", "r²SCAN single point, 7 runs (spin-polarised): from 6 s (12 atoms, 147 k-points, light settings) to 14 s (24 atoms, 90 k-points, light settings) on 16 vCPUs (AMD EPYC), summing to 62 s.", "r²SCAN relaxation (6 atoms, 216 k-points, spin-polarised, 5 steps): 8 s on 16 vCPUs (AMD EPYC).", "r²SCAN single point (6 atoms, 294 k-points, spin-polarised, light settings): 58 s on 4 vCPUs (Intel Xeon).", "r²SCAN single point with band energies, 4 runs (12 atoms, 256 k-points, spin-polarised): from 8 s (bands at 9 k-points) to 24 s (bands at 7 k-points) on 16 vCPUs, summing to 65 s.", "Together these used 51 vCPU-minutes."]}}